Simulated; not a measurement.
{"formula": "CaFe2F10", "space_group": "Pc", "property": "dielectric response", "method": {"name": "r²SCAN+U (U = 2.5 eV on Fe) finite displacements for the vibrations and the Born charges, by forces and Berry phases, and HSE06 perturbation theory for the electronic permittivity, at 0 K, in its magnetic order", "program": "dft", "known_error": "In our tests of this method on magnetic insulators in which HSE06 gave a value, most of them with a U, the electronic permittivity was typically 5% from the measured one (12 crystals, whose mean errors reached 10%), and the static one typically 7% (15, many measured at room temperature, whose mean errors reached 21%)."}, "notes": ["Perturbation theory here doesn't take r²SCAN with spin, so the electronic permittivity is HSE06's, on the same structure.", "The indices and the reflectance, at normal incidence, hold well below the gap and above the vibrations, and the polarisability is by Clausius and Mossotti's relation. A single permittivity is a mean over directions, and the single index and the reflectance follow from the mean electronic permittivity. The principal indices are listed lowest first, and the birefringence is their spread.", "Tensors have x along a and y in the plane of a and b, and a Born tensor is that of the atom at its site's listed position, with a row for each direction of the field. An element's sites are numbered in the structure's order.", "The listed frequencies are harmonic, at Γ and transverse, with each degenerate set given once. Stability away from Γ wasn't calculated.", "The static permittivity is for a cell that keeps its shape, so it leaves out any part from a piezoelectric strain.", "The remaining notes are on the crystal's structure and ground state.", "In our tests on five chlorides and bromides, the gap in r²SCAN with a U was up to 1.5 eV too narrow. We have tested no fluoride, whose gap may be several eV too narrow.", "r²SCAN+U can choose the wrong magnetic order, or give one to a crystal that really has none."], "caution": "Some of these results are doubtful; see the notes after them.", "structure": {"cell": {"a": 5.332, "b": 9.902, "c": 7.626, "beta": 111.4}, "sites": [["Ca", "2a", 0, 0.2354, 0], ["Fe", "2a", 0.3495, 0.0082, 0.3514], ["Fe", "2a", 0.5781, 0.498, 0.6271], ["F", "2a", 0.0707, 0.1236, 0.2931], ["F", "2a", 0.119, 0.1272, 0.7597], ["F", "2a", 0.2952, 0.4019, 0.5893], ["F", "2a", 0.3278, 0.0545, 0.092], ["F", "2a", 0.3734, 0.3537, 0.0296], ["F", "2a", 0.5686, 0.1378, 0.4524], ["F", "2a", 0.5816, 0.4496, 0.3788], ["F", "2a", 0.628, 0.1045, 0.8846], ["F", "2a", 0.7944, 0.3586, 0.7378], ["F", "2a", 0.8687, 0.3984, 0.1611]], "relaxed_in": "r²SCAN+U (U = 2.5 eV on Fe)", "starting_structure": "a calculated one from the Materials Project"}, "values": {"static_permittivity": 6.17, "electronic_permittivity": 2.41, "ionic_permittivity": 3.76, "refractive_index": 1.55, "principal_refractive_indices": [1.55, 1.552, 1.556], "birefringence": 0.006, "reflectance_below_the_gap": 0.047, "electronic_polarisability_Å3_per_formula_unit": 14.3, "static_permittivity_tensor": [[5.26, 0, -1.07], [0, 5.64, 0], [-1.07, 0, 7.62]], "electronic_permittivity_tensor": [[2.42, 0, 0.01], [0, 2.41, 0], [0.01, 0, 2.41]], "born_charges_e": [{"site": "Ca", "mean": 2.73, "tensor": [[2.8, -0.21, 0.16], [0.08, 3.04, -0.09], [0.21, -0.11, 2.35]]}, {"site": "Fe1", "mean": 3.35, "tensor": [[3.28, 0.09, -0.17], [-0.11, 3.08, -0.14], [-0.14, -0.53, 3.68]]}, {"site": "Fe2", "mean": 3.63, "tensor": [[3.39, -0.2, -0.38], [-0.01, 3.25, -0.25], [-0.45, 0.06, 4.24]]}, {"site": "F1", "mean": -0.9, "tensor": [[-0.9, 0.48, -0.23], [0.44, -0.91, 0.46], [-0.12, 0.41, -0.88]]}, {"site": "F2", "mean": -0.9, "tensor": [[-0.91, 0.57, 0.05], [0.58, -1.11, 0.01], [-0.05, 0.09, -0.69]]}, {"site": "F3", "mean": -0.64, "tensor": [[-0.9, -0.37, -0.07], [-0.41, -0.56, -0.09], [-0.07, -0.13, -0.45]]}, {"site": "F4", "mean": -1.17, "tensor": [[-0.78, 0.16, 0.62], [0.13, -0.67, 0.06], [0.6, -0.05, -2.05]]}, {"site": "F5", "mean": -1.05, "tensor": [[-1.06, -0.7, -0.14], [-0.74, -1.37, -0.32], [-0.22, -0.34, -0.72]]}, {"site": "F6", "mean": -0.64, "tensor": [[-0.56, -0.4, -0.16], [-0.34, -0.77, -0.24], [-0.18, -0.27, -0.58]]}, {"site": "F7", "mean": -1.25, "tensor": [[-0.74, -0.03, 0.8], [0, -0.53, -0.03], [0.8, -0.02, -2.48]]}, {"site": "F8", "mean": -1.05, "tensor": [[-1.49, -0.81, -0.27], [-0.77, -1.03, -0.28], [-0.17, -0.24, -0.63]]}, {"site": "F9", "mean": -1.09, "tensor": [[-0.71, 0.49, -0.3], [0.49, -1.35, 0.7], [-0.29, 0.62, -1.2]]}, {"site": "F10", "mean": -1.03, "tensor": [[-1.42, 0.82, 0.11], [0.73, -1.07, -0.1], [0.07, -0.03, -0.6]]}], "infrared_active_frequencies_cm-1": [34, 39, 46, 56, 58, 65, 72, 73, 80, 90, 98, 104, 115, 123, 133, 139, 145, 146, 161, 164, 170, 182, 183, 188, 194, 201, 205, 211, 220, 222, 232, 233, 238, 248, 251, 256, 263, 276, 281, 286, 290, 293, 296, 297, 300, 301, 303, 306, 310, 317, 333, 340, 340, 365, 391, 402, 425, 437, 463, 472, 487, 497, 504, 582, 585, 595, 605, 608, 621, 626, 662, 703, 714, 725, 754], "permittivity_that_each_adds": [0.06, 0.06, 0.02, 0.01, 0.1, 0.02, 0.02, 0.08, 0.04, 0.02, 0.01, 0.01, 0.02, 0.0, 0.01, 0.02, 0.12, 0.02, 0.01, 0.0, 0.11, 0.01, 0.07, 0.05, 0.07, 0.02, 0.0, 0.28, 0.04, 0.35, 0.0, 0.18, 0.3, 0.11, 0.02, 0.01, 0.6, 0.01, 0.02, 0.01, 0.0, 0.02, 0.03, 0.01, 0.02, 0.01, 0.02, 0.01, 0.01, 0.01, 0.01, 0.02, 0.0, 0.0, 0.01, 0.0, 0.17, 0.0, 0.05, 0.05, 0.01, 0.03, 0.0, 0.01, 0.0, 0.01, 0.01, 0.05, 0.12, 0.08, 0.0, 0.04, 0.04, 0.02, 0.01], "other_optical_frequencies_cm-1": [], "highest_polar_longitudinal_frequency_cm-1": 764}, "ground_state": {"method": "r²SCAN+U", "program": "dft", "energy_above_hull_meV_per_atom": 8, "magnetic_order": "antiferromagnetic"}, "notes_on_the_results": {"notes": ["Of the 3.76 that the ions add to the mean permittivity, 0.60 comes from the vibration at 263 cm⁻¹ (kinetic energy 55% F, 32% Fe and 13% Ca) and 0.35 from that at 222 cm⁻¹ (48% F, 39% Ca and 13% Fe). The lowest vibration that adds 0.1 or more is at 145 cm⁻¹ (61% F, 27% Ca and 12% Fe), and adds 0.12. The polar vibrations' mean frequency, weighted by what each adds and taken over inverse squares, is 150 cm⁻¹. That leaves out those under 39 cm⁻¹, which together add only 0.06.", "The lowest optical vibration's kinetic energy is 99% F, and the highest one's 60% F and 40% Fe.", "Where the gap without exact exchange is narrow or closed, as it is here, HSE06's electronic permittivity can be far off.", "For comparison, the crystal was relaxed again and calculated wholly in PBEsol, with a U of 3.5 eV on Fe. Its volume there is 2.2% larger. Its gap on the k-mesh is then 1.25 eV. That gives a mean electronic permittivity of 2.73 and a static one of 7.13, with the lowest vibration at 33 cm⁻¹. That relaxation, and any run in PBEsol with phonons or Berry phases, count in this record's times, but not in its values."]}, "run_times": {"this_property": ["r²SCAN+U finite-difference Γ-point phonons with their ground state (26 atoms, 60 k-points, spin-polarised): 69 min on 16 vCPUs (Intel Xeon).", "r²SCAN+U single point with Berry-phase polarisation, 79 runs (26 atoms, 140 k-points, spin-polarised): 37 s to 2.4 min each on 16 vCPUs, summing to 1.9 h.", "HSE06 single point (26 atoms, 24 k-points, spin-polarised): 15 min on 16 vCPUs (Intel Xeon).", "HSE06 DFPT permittivity and Born charges with their ground state (26 atoms, 24 k-points, further k-points of its own for the field's response, spin-polarised): 27 min on 32 vCPUs (Intel Xeon).", "PBEsol+U single point, 3 runs (26 atoms, spin-polarised): from 13 s (36 k-points) to 29 s (108 k-points) on 16 vCPUs, summing to 61 s.", "PBEsol+U search for the lowest filling of the orbitals (26 atoms, 6 k-points, spin-polarised, light settings): 26 s on 4 vCPUs (Intel Xeon).", "PBEsol+U relaxation (26 atoms, 36 k-points, spin-polarised, 6 steps): 39 s on 16 vCPUs (Intel Xeon).", "PBEsol+U single point with band energies, 2 runs (26 atoms, 108 k-points, spin-polarised): 34 s (bands at 29 k-points) and 2.5 min (bands at 108 k-points) on 16 vCPUs.", "PBEsol+U DFPT Γ-point phonons, permittivity and Born charges with their ground state (26 atoms, 60 k-points, further k-points of its own for the field's response, spin-polarised): 21 min on 16 vCPUs (Intel Xeon).", "Together these used 75 vCPU-hours."]}}